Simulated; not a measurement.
{"step": "Al(C2H5)* → Al* + C2H5*", "face": "Ni₂Al₃(10-11)", "about": "Part of a network of reactions for the thermal atomic layer deposition of Ni2Al3 on itself. The slab was cut from the crystal at rev-vdW-DF2's lattice (a = 4.023, c = 4.895 Å), and is 8.5 Å thick, with its lowest 56% of atoms held and Al outermost. In rev-vdW-DF2 it had the lowest surface energy of 27 endings of 9 low-index faces that aren't polar, each in its smallest cell, at chemical potentials midway between those of the film's equilibria with its two neighbouring solids. In rev-vdW-DF2's tests of this slab with Cl, CO and an adatom, a finer k-mesh than the energies' moved an energy of adsorption by up to 0.01 eV (0.9%), a wider cell (where the site was the same) by 0.01 eV (0.9%), and more held layers by 0.04 eV (2.9%), where the percentages are of those energies' mean size.", "method": "Plane-wave PAW DFT in our DFT code. rev-vdW-DF2 made the structures and vibrations, from starts that learned potentials proposed, and r²SCAN+rVV10, optB88-vdW and RPBE are single points on those structures. optB88-vdW is close kin to rev-vdW-DF2, so their agreement shows little, and RPBE has no dispersion, so it binds large fragments too weakly. A star marks what is adsorbed. Each fragment is alone in its cell on a clean face, where a film that grows is crowded and rough. Energies are electronic, with no zero-point energy unless they say so. The slab is Al60Ni30, with its lowest 50 atoms held, in a cell of 1.21 nm² by 27.5 Å, with a dipole correction. Its k-mesh is 2×2 shifted for structures and 3×3 for energies, which are extrapolated from a Gaussian smearing of 0.2 eV. Each energy had a search for lower electronic states. rev-vdW-DF2's also tested for a magnet, and the other methods have spin only where it found one. Wavenumbers are with the slab held still, so by the reduced mass the stretch of a bond to one of its atoms is too low, by up to about half where that atom is much the lighter. Reactants and products are each at their lowest found, and apart, from runs that aren't among those timed here. Atoms count as bonded within 1.22 times the sum of their covalent radii plus 0.1 Å, and hollows of different stacking aren't told apart.", "search": "The learned potential PET-MAD began 18 scans and 40 guesses with the bonds half made, and refined the lowest, which it also tried at 24 other places. Another learned potential climbed from 32 copies of the lowest tops. DFT tried 4 of the lowest paths, and a lower one may exist. Moves between sites and conformers are taken to be faster than the step. One calculator jumped between all these structures, which is the likely cause of any warning on its trajectory's energy.", "known_errors": ["Against 15 barriers of small molecules on Ru, Rh, Ir and NiAl, derived from measurements (three are those of functionals that match molecular beams, one of them RPBE), the mean absolute error was 0.41 eV (46% of the mean size) in rev-vdW-DF2, 0.50 (55%) in r²SCAN+rVV10, 0.35 (39%) in optB88-vdW and 0.16 (18%) in RPBE. On average rev-vdW-DF2 put the 7 from the gas 0.56 eV (77%) too low, the 5 splittings on the surface 0.29 eV (31%) too low and the 3 recombinations 0.28 eV (22%) too high. In rev-vdW-DF2, 29 differences between them of over 0.2 eV (0.87 on average) were 58% off, and 86% had the right sign. So rev-vdW-DF2 missed our pass mark (0.2 eV and 25%, with differences under 50% off and 85% right in sign). RPBE met it. Trends between faces are barely tested. No measured case had a halogen, a precursor or a large ligand, or was on Mo or a silicide.", "In all 26 whole reactions that were checked against tabulated enthalpies (of metal halides, carbonyls and RuO₄), all four methods put the way from the gaseous precursor to the film too far uphill, by a mean 1.6 to 1.9 eV a molecule (47% to 57% of the mean size). Their spread doesn't show this error, and how it's shared among the steps is unknown.", "A random 162 steps were searched again on PET-MAD alone, about three times as hard and from another seed. In rev-vdW-DF2 its top was over 0.1 eV lower (about 14% of a typical barrier) in 24, and that much higher in 11. Only 10 of the lower ones were converged saddles that lead to the products, and those were at most 0.5 eV lower.", "As a test of the program alone, VASP made r²SCAN+rVV10 single points on the same structures for 1099 steps of smaller fragments without spin. Its barriers differed from our DFT code's by a mean 0.004 eV (0.6% of their mean size), and by at most 0.03."], "outcome": "The top is a saddle that was converged on DFT's forces, with a negative curvature along its mode. DFT relaxations from its two sides gave the structures before and after it. Those could stop at 0.05 eV/Å, so either may be a shelf and no true minimum.", "top_above_the_reactants_eV": {"rev-vdW-DF2": 0.7, "r²SCAN+rVV10": 0.79, "optB88-vdW": 0.75, "RPBE": 0.97, "range": "0.27 eV, 34% of their mean size (0.09 eV without RPBE)"}, "reaction_energy_eV": {"rev-vdW-DF2": -0.3, "r²SCAN+rVV10": -0.27, "optB88-vdW": -0.3, "RPBE": -0.11, "range": "0.19 eV, 78% of their mean size (0.03 eV without RPBE)", "signs": "agree"}, "rates": {"about": "By transition-state theory, at kT/h over the highest in free energy of the top and the two sides, with no tunnelling, diffusion or count of equivalent paths. Where two fragments meet, a constant is per site, and is to be multiplied by both coverages. The adsorbate's atoms vibrate harmonically on a rigid slab, with imaginary modes and those under 50 cm⁻¹ raised to that, which understates the entropy of what is loosely bound.", "°C": [200, 300, 400], "forward": {"rev-vdW-DF2_zero_point_change_to_the_top_eV": -0.05, "rev-vdW-DF2_prefactor_over_the_top_at_300_°C_per_s": "3.0e+12", "log10_rate_constant_per_s": {"rev-vdW-DF2": [5.5, 6.7, 7.6], "r²SCAN+rVV10": [4.5, 6.0, 7.0], "optB88-vdW": [5.0, 6.3, 7.3], "RPBE": [2.7, 4.5, 5.7], "range": [2.8, 2.2, 1.9], "range_without_RPBE": [1.0, 0.7, 0.6]}}, "backward": {"rev-vdW-DF2_zero_point_change_to_the_top_eV": -0.03, "rev-vdW-DF2_prefactor_over_the_top_at_300_°C_per_s": "7.9e+12", "log10_rate_constant_per_s": {"rev-vdW-DF2": [2.5, 4.3, 5.6], "r²SCAN+rVV10": [1.8, 3.8, 5.2], "optB88-vdW": [1.9, 3.9, 5.2], "RPBE": [1.7, 3.7, 5.1], "range": [0.8, 0.6, 0.5], "range_without_RPBE": [0.7, 0.5, 0.4]}}}, "in_rev-vdW-DF2": {"apart": {"Al(C2H5)*": "Al to 4 Al", "Al*": "Al to 4 Al", "C2H5*": "C to 1 Al"}, "along_the_path": {"before": {"eV_against_the_top_on_the_structures_mesh": -0.71, "parting_Al1–C2_Å": 1.99, "bonded": "Al to 4 Al"}, "top": {"eV_against_the_top_on_the_structures_mesh": 0.0, "parting_Al1–C2_Å": 2.43, "bonded": "Al to 4 Al; C to 1 Al"}, "after": {"eV_against_the_top_on_the_structures_mesh": -0.09, "parting_Al1–C2_Å": 3.26, "bonded": "Al to 4 Al; C to 1 Al"}}, "at_the_top": {"bonds_to_the_slab_Å": {"Al1–Al(s)": [2.62, 2.67, 2.69, 2.74], "C2–Al(s)": [2.17]}, "own_bonds_Å": {"Al1–C2": 2.43, "C2–H3": 1.11, "C2–H4": 1.11, "C2–C5": 1.53, "C5–H6": 1.1, "C5–H7": 1.1, "C5–H8": 1.1}, "bader_charge_e": -0.57, "bader_charges_e": {"Al1": 0.24, "C2": -0.76, "H3": -0.02, "H4": -0.01, "C5": 0.03, "H6": -0.0, "H7": -0.02, "H8": -0.02}, "work_function_eV": {"clean": 3.87, "with_it": 3.82}, "largest_move_of_a_slab_atom_Å": 0.27, "wavenumbers_cm-1": "51i 53 74 124 173 178 204 232 342 486 856 926 980 1135 1188 1358 1367 1427 1430 2822 2904 2914 2971 2977", "structure_Å": "Al1 0.00 0.00 1.82; C2 2.01 -1.26 2.33; H3 2.63 -2.14 2.05; H4 1.20 -1.73 2.90; C5 2.84 -0.33 3.23; H6 3.20 -0.86 4.12; H7 2.26 0.54 3.57; H8 3.72 0.06 2.70; Al(s) 1.09 1.74 0.07; Al(s) -1.05 -1.74 0.17; Al(s) 1.90 -0.92 0.19; Al(s) -1.60 1.27 -0.01"}}, "run_times": ["a search for a fragment's poses with the learned potential PET-MAD (98 atoms): 545 s on 16 vCPUs (AMD EPYC).", "a search for a step's saddles with the learned potential PET-MAD (98 atoms): 1,653 s on 16 vCPUs (Intel Xeon).", "rev-vdW-DF2 search for a saddle and its ends in our DFT code, with the learned potential PET-MAD choosing the steps, 2 runs (98 atoms): 520 to 2,729 s each on 16 vCPUs (AMD EPYC).", "rev-vdW-DF2 relaxation of a slab in our DFT code (90 atoms): 31 s on 16 vCPUs (AMD EPYC).", "rev-vdW-DF2 single point on a slab in our DFT code, with a search for lower electronic states, 3 runs (90 to 98 atoms): 22 to 708 s each on 16 vCPUs (AMD EPYC, Intel Xeon).", "r²SCAN+rVV10 single point on a slab in our DFT code, with a search for lower electronic states, 2 runs (90 to 98 atoms): 191 to 209 s each on 16 vCPUs (AMD EPYC, Intel Xeon).", "optB88-vdW single point on a slab in our DFT code, with a search for lower electronic states, 2 runs (90 to 98 atoms): 75 to 123 s each on 16 vCPUs (Intel Xeon).", "RPBE single point on a slab in our DFT code, with a search for lower electronic states, 2 runs (90 to 98 atoms): 65 to 205 s each on 16 vCPUs (Intel Xeon).", "searches for saddles and their ends with a learned potential, and not DFT (98 atoms): 12 s on one shared H100.", "rev-vdW-DF2 force constants of an adsorbate by finite differences in our DFT code, 2 runs (98 atoms): 354 to 1,171 s each on 16 vCPUs (AMD EPYC, Intel Xeon)."]}